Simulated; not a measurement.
{"formula": "GaTiF6", "space_group": "P-1", "property": "phonon spectrum", "method": {"name": "harmonic phonons by finite displacements in r²SCAN+U", "program": "The DFT code for the forces and phonopy 4.13 for the interpolation, with our own scripts for the force constants and sums", "known_error": "In our tests of r²SCAN on magnetic insulators, mostly with a U, the highest optical frequency at Γ, without any longitudinal shift, was typically 1% from the measured one and at worst 35% (17 crystals), and the entropy, which lacks the spins' part, up to 22% too low (4)."}, "notes": ["The force constants are from frozen waves at 8 distinct wavevectors, on a superlattice that is at least 10 Å across.", "The LO–TO splitting is from Born charges and ε∞ found by perturbation theory with PBEsol+U, on the crystal as relaxed in PBEsol+U, with a U of 4 eV on Ti, so the longitudinal modes and the highest frequency are less sure than the rest.", "The optical frequencies at Γ are without the shift of the longitudinal modes.", "The sums over the modes are given whether or not the crystal survives to each temperature, and leave out anharmonicity, thermal expansion and the spins' part.", "An instability between the calculated wavevectors could be missed, as could a weak one to a uniform strain.", "The Debye temperature is that of a Debye spectrum with the same mean frequency, and can lie far from the usual one, which rests on the sound waves.", "Wavevectors q are in the reciprocal axes of the conventional cell.", "The remaining notes are on the crystal's structure and ground state.", "In our tests on five chlorides and bromides, the gap in r²SCAN with a U was up to 1.5 eV too narrow. We have tested no fluoride, whose gap may be several eV too narrow.", "r²SCAN+U can choose the wrong magnetic order, or give one to a crystal that really has none.", "A U can give moments to a compound with one d electron that really has none, as it does the metal SrVO₃, and VO₂, whose ions really pair.", "With a U, an order of the d orbitals can distort a crystal far more than it really does."], "caution": "Some of these results are doubtful; see the notes after them.", "structure": {"cell": {"a": 5.009, "b": 5.07, "c": 5.35, "alpha": 62.83, "beta": 62.18, "gamma": 60.85}, "sites": [["Ga", "1a", 0, 0, 0], ["Ti", "1h", 0.5, 0.5, 0.5], ["F", "2i", 0.1222, 0.7536, 0.7632], ["F", "2i", 0.2505, 0.6492, 0.2404], ["F", "2i", 0.3593, 0.1285, 0.7508]], "relaxed_in": "r²SCAN+U (U = 1.4 eV on Ti)", "starting_structure": "a calculated one, made by putting other elements into a structure from the Materials Project or the Crystallography Open Database and relaxing it with the learned potential PET-OMat"}, "values": {"has_imaginary_modes": false, "highest_frequency_cm-1": 683, "optical_frequencies_at_gamma_cm-1": [95, 121, 172, 174, 204, 209, 222, 235, 237, 244, 283, 306, 312, 373, 391, 400, 455, 523, 530, 536, 648], "highest_longitudinal_frequency_at_gamma_cm-1": 683, "frequencies_at_zone_boundary_cm-1": {"q = (0, 1/2, 0)": [66, 100, 110, 134, 142, 159, 179, 207, 221, 237, 245, 274, 290, 311, 312, 340, 358, 385, 408, 454, 467, 532, 641, 667], "q = (0, 1/2, 1/2)": [70, 87, 119, 127, 141, 167, 173, 177, 194, 209, 234, 241, 250, 257, 268, 316, 399, 416, 457, 524, 529, 535, 573, 628], "q = (1/2, 1/2, 0)": [73, 84, 127, 128, 155, 167, 180, 196, 201, 211, 241, 242, 253, 258, 307, 395, 398, 416, 455, 518, 533, 536, 570, 616], "q = (1/2, 0, 0)": [74, 105, 116, 126, 144, 151, 169, 212, 214, 244, 247, 266, 295, 312, 315, 333, 350, 383, 414, 459, 476, 534, 640, 660], "q = (1/2, 0, 1/2)": [75, 79, 115, 143, 168, 172, 176, 195, 195, 214, 238, 251, 258, 260, 309, 407, 411, 414, 437, 518, 533, 541, 571, 607], "q = (0, 0, 1/2)": [92, 110, 120, 123, 157, 164, 198, 208, 224, 229, 242, 250, 298, 312, 327, 329, 344, 376, 391, 454, 467, 535, 647, 680], "q = (1/2, 1/2, 1/2)": [107, 109, 126, 130, 139, 145, 153, 207, 210, 244, 248, 261, 291, 301, 322, 339, 354, 372, 412, 460, 477, 534, 642, 662]}, "dispersion_cm-1": {"(ζ, 0, 0)": {"ζ = 0": [0, 0, 0, 95, 121, 172, 186, 204, 211, 223, 235, 244, 273, 283, 306, 312, 373, 399, 414, 455, 529, 534, 648, 662], "ζ = 1/8*": [39, 41, 46, 92, 123, 173, 188, 203, 213, 224, 228, 260, 276, 284, 308, 312, 370, 396, 410, 456, 525, 533, 647, 662], "ζ = 1/4*": [72, 74, 85, 89, 132, 168, 186, 206, 210, 227, 234, 274, 285, 291, 316, 319, 361, 390, 401, 459, 512, 533, 644, 661], "ζ = 3/8*": [75, 98, 108, 111, 143, 157, 175, 210, 213, 233, 249, 268, 290, 304, 322, 331, 353, 387, 401, 459, 491, 533, 642, 661], "ζ = 1/2": [74, 105, 116, 126, 144, 151, 169, 212, 214, 244, 247, 266, 295, 312, 315, 333, 350, 383, 414, 459, 476, 534, 640, 660]}, "(0, ζ, 0)": {"ζ = 0": [0, 0, 0, 95, 121, 172, 180, 204, 210, 227, 237, 244, 271, 283, 306, 312, 385, 396, 409, 455, 523, 531, 648, 668], "ζ = 1/8*": [36, 43, 46, 94, 123, 173, 181, 199, 218, 228, 236, 248, 279, 283, 308, 315, 381, 389, 406, 458, 518, 531, 646, 668], "ζ = 1/4*": [60, 79, 80, 100, 132, 171, 184, 194, 219, 230, 241, 266, 275, 299, 315, 329, 364, 380, 400, 463, 503, 531, 644, 668], "ζ = 3/8*": [66, 96, 102, 121, 140, 166, 180, 203, 217, 235, 250, 270, 280, 308, 322, 339, 359, 380, 395, 465, 478, 532, 642, 668], "ζ = 1/2": [66, 100, 110, 134, 142, 159, 179, 207, 221, 237, 245, 274, 290, 311, 312, 340, 358, 385, 408, 454, 467, 532, 641, 667]}, "(0, 0, ζ)": {"ζ = 0": [0, 0, 0, 95, 121, 172, 175, 204, 211, 230, 235, 244, 283, 293, 306, 312, 373, 391, 401, 455, 523, 536, 648, 679], "ζ = 1/8*": [34, 38, 52, 102, 123, 173, 176, 204, 214, 230, 234, 253, 281, 299, 306, 311, 370, 384, 399, 457, 517, 536, 648, 679], "ζ = 1/4*": [66, 73, 98, 111, 127, 178, 182, 198, 222, 230, 236, 269, 284, 306, 308, 316, 364, 369, 393, 462, 499, 535, 648, 679], "ζ = 3/8*": [86, 98, 117, 126, 135, 177, 191, 199, 226, 233, 235, 260, 297, 308, 317, 331, 353, 368, 387, 464, 473, 535, 647, 680], "ζ = 1/2": [92, 110, 120, 123, 157, 164, 198, 208, 224, 229, 242, 250, 298, 312, 327, 329, 344, 376, 391, 454, 467, 535, 647, 680]}}, "density_of_states": {"bin_width_cm-1": 40, "percent_of_modes": [0, 3, 9, 10, 10, 12, 10, 9, 4, 7, 6, 4, 4, 5, 0, 4, 4, 0]}, "mean_frequency_cm-1": 301, "mean_frequency_by_element_cm-1": {"Ga": 258, "Ti": 320, "F": 304}, "debye_temperature_of_the_mean_frequency_K": 577, "widest_gap_cm-1": 29, "branch_groups": [{"branches": 22, "range_cm-1": [0, 541], "kinetic_energy_percent": {"F": 74, "Ga": 13, "Ti": 13}}, {"branches": 2, "range_cm-1": [570, 683], "kinetic_energy_percent": {"F": 88}}], "zero_point_energy_meV_per_atom": 55.9, "vibrational_free_energy_meV_per_atom": {"50 K": 56, "100 K": 54, "200 K": 43, "298 K": 24, "600 K": -72, "1000 K": -256}, "vibrational_entropy_J_per_K_mol_atoms": {"50 K": 1.4, "100 K": 5.5, "200 K": 14.7, "298 K": 22.2, "600 K": 37.9, "1000 K": 50.2}, "isochoric_heat_capacity_J_per_K_mol_atoms": {"50 K": 3.2, "100 K": 9.3, "200 K": 17.0, "298 K": 20.5, "600 K": 23.6, "1000 K": 24.5}, "isochoric_specific_heat_at_298_K_J_per_g_K": 0.708, "mean_on_site_force_constant_N_per_m": {"Ga": 359, "Ti": 355, "F": 135}, "rms_displacement_along_one_axis_at_298_K_Å": null, "rms_displacement_along_one_axis_at_0_K_Å": null, "rms_displacement_by_axis_at_298_K_Å": null}, "ground_state": {"method": "r²SCAN+U", "program": "dft", "energy_above_hull_meV_per_atom": 0, "magnetic_order": "ferromagnetic", "kind_of_order_is_decided_in_this_method": false}, "notes_on_the_results": {"notes": ["No mode is imaginary at the wavevectors that were calculated. Between them the interpolation dips to 10i cm⁻¹ in a few modes, which is probably its own error.", "The zone's boundary is listed only where a wave doubles the cell. The softest mode there has 79% of its kinetic energy on F and 21% on Ga. F moves furthest.", "The displacements are unsettled and may be far off, and the sums at 50 to 200 K are less sure than the rest, since they rest on the longest waves, which the interpolation makes too soft.", "The forces are those of its calculated ferromagnetic order at 0 K.", "Its d or f orbitals are ordered, and how its modes split depends on which of their states the search found.", "The dispersion's lines are in the reciprocal axes of the conventional cell, and run from Γ up to the wave that doubles the primitive cell. A point with * is interpolated, which is least sure for the lowest branches, and can make a real mode imaginary. At ζ = 0 the longitudinal modes have their shift for that direction. Here the interpolation may well make the lowest modes too soft.", "The remaining notes are on the crystal's structure and ground state.", "The crystal's relaxation began in space group R-3 with 8 atoms in the primitive cell, and didn't keep that symmetry.", "The magnetic order is undecided, since the lowest states are too close to rank with confidence.", "The gap depends on the order: in r²SCAN+U and on the same k-points, another state, with opposed spins and no net moment, has a gap that is 0.10 eV wider."]}, "run_times": {"this_property": ["r²SCAN+U single point, 124 runs (spin-polarised): from 11 s (8 atoms, 6×6×6 k-mesh) to 53 s (16 atoms, 108 k-points) on 16 vCPUs (AMD EPYC), summing to 61 min.", "PBEsol+U single point, 4 runs (8 atoms, spin-polarised): from 5 s (48 k-points, light settings) to 19 s (90 k-points) on 4 vCPUs (Intel Xeon), summing to 42 s.", "PBEsol+U search for the lowest filling of the orbitals, 2 runs (8 atoms, 3×3×3 k-mesh, spin-polarised, light settings): 4 to 20 s each on 4 vCPUs (Intel Xeon 6975P-C).", "PBEsol+U relaxation, 2 runs (8 atoms, spin-polarised): 46 s (90 k-points, 13 steps) and 55 s (392 k-points, 2 steps) on 4 vCPUs (Intel Xeon).", "PBEsol+U single point with band energies (8 atoms, 392 k-points, bands at 261 k-points, spin-polarised): 14 s on 16 vCPUs (AMD EPYC).", "PBEsol+U single point with band energies (8 atoms, 392 k-points, bands at 23 k-points, spin-polarised): 27 s on 4 vCPUs (Intel Xeon 6975P-C).", "PBEsol+U DFPT permittivity and Born charges with their ground state (8 atoms, 168 k-points, further k-points of its own for the field's response, spin-polarised): 50 s on 16 vCPUs (AMD EPYC).", "phonopy, phonon spectrum and thermal properties from given force constants (8 atoms): 4 s on 4 vCPUs (Intel Xeon).", "phonopy, phonon density of states from given force constants (8 atoms): 2 s on 4 vCPUs (Intel Xeon).", "phonopy, phonon dispersion from given force constants (8 atoms): 2 s on 4 vCPUs (Intel Xeon).", "Together these used 17 vCPU-hours."]}}